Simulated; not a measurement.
{"title": "A matched pair for the selective deposition of HfO₂: HfCl₄, with hexyne as the inhibitor, on TiSi₂(001) and on SiO₂", "precursor": "HfCl₄ [hafnium tetrachloride]", "inhibitor": "hexyne [3-hexyne]", "co-reactant": "H₂O [water]", "series": ["Selective deposition: HfCl₄ [hafnium tetrachloride], after hexyne [3-hexyne], on two surfaces. The first is each member in turn, and the second is amorphous SiO₂ with 4.1 OH per nm²", "Selective deposition: HfCl₄ [hafnium tetrachloride], after each inhibitor, on two surfaces. The first is bare C54-TiSi₂(001), and the second is amorphous SiO₂ with 4.1 OH per nm²"], "method": "Plane-wave PAW DFT, on periodic slabs. Learned potentials quenched any glass and proposed the poses and paths, and r²SCAN+rVV10 refined the lowest, so it gives the structures, bond lengths and charges. The other functionals' energies are single points on those structures, with hybrids only where the slab has a gap. A lower pose or path may exist, and only a few sorts of first reaction were searched. On a layer those were up to three sorts at what is left of the surface, and one attack on the inhibitor.", "known_errors": "Such calculations failed our test of whether they predict a measured selectivity. A kinetic rule, which we fixed beforehand, turned their energies into a call of growth on one surface, on the other, or with no selectivity. It was right for 22 of 50 published cases (44%), where always saying “no selectivity” is right for 25. Of the 25 selective cases it got 6 and had 3 backwards, and it called 9 of the other 25 selective. Where all the functionals agreed it was right for 19 of 38. On 24 further cases it got 11, as does that same guess. This tests the slabs, the energies and that rule together, and says nothing of any one energy's accuracy. The simpler comparisons of rates that are given here weren't tested themselves, and neither they nor the methods' agreement should be read as a forecast of whether or where a film grows. Each surface is one small, ideal patch, which is taken to stay as it is. A rate is that of the most reactive site that was found, however scarce, so a face with few such sites can seem as reactive as one with many. Steps, grain boundaries, dirt, later reactions, the precursor's decomposition in the gas and the growth of nuclei are left out, so a ratio of first steps' rates isn't a film's selectivity. This method's transition states missed our check against measurements: r²SCAN+rVV10 put 18 of 19, mostly of small molecules on silicon and metals, lower against the gas than experiments do, and was off by 0.38 eV on average (76% of their mean size, or 3.7 decades in a rate at 250 °C), and rev-vdW-DF2 by 0.30 eV (59%). A second check judged r²SCAN+rVV10's mean errors by pass marks that we fixed beforehand. Its measurements are mostly of small molecules, and its desorptions mostly of weakly bound ones, near 200 K. The 55 free-energy barriers to desorption from metals were 22% off, mostly too high, which passes, but is no better than guessing one value for all (rev-vdW-DF2 was 30% off, mostly too low, and misses). Without Au and Ag r²SCAN+rVV10's error is 32%, which would miss. The 31 on bare oxides and graphite were 18% off, which passes (rev-vdW-DF2 was 29% off, and misses). The 20 prefactors of desorption were 1.5 decades off, mostly too high, which only just passes, but is no better than guessing one value for all. The 16 free-energy barriers to a first reaction on metals were 26% off, mostly too low, which misses (rev-vdW-DF2 was 26% off, mostly too low, and misses). The 14 free-energy barriers to a layer's decomposition on metals were 51% off, mostly too high, which misses, and is no better than guessing one value for all (rev-vdW-DF2 was 50% off, and misses). The worst was four times too high, in a perfect layer that left its fragments no free site, and 3 more layers gave no value. The 10 chances that a precursor reacts at a collision were 4.2 decades off, too high in 8, which misses, and is no better than guessing one value for all (rev-vdW-DF2 was 4.0 decades off, too high in 8, and misses). About half of those references are our estimates from the dose that saturates a face, whereas the calculation is for its best site. The 12 chances that H₂ or CH₄ reacts at a collision with a metal were 1.6 decades off, too high in 12, which passes (rev-vdW-DF2 was 1.0 decades off, too high in 10, and passes). The 43 full layers' densities were 27% off, which misses. On metals the outcome was right for 42 of 43 molecules that react on heating, and 18 of 27 that leave whole, which misses. Another 5 of its slowest cases hadn't ended. No rate was checked for a precursor of Mo, Ru or Hf, on a native oxide, or for any precursor on a layer. The TiSi₂(001) slab isn't in its lowest form. The values here count from the slab as it was prepared, unless they say otherwise. We didn't test whether a state has taken a lower form. The SiO₂ slab isn't in its lowest form. The values here count from the slab as it was prepared, unless they say otherwise.", "definitions": "Energies are electronic ones, in eV, with no zero-point term. A binding energy, a top and a reaction energy count from the surface and the molecule apart, and are negative where they lie lower. A reaction's top is its highest saddle, or what stands in for one, and its products may lie higher still. Its barrier is that top above the whole molecule's bound state, as it's given. No barrier was searched between that state and the gas or a path's start, so the desorption barrier is taken as the binding's size. A reaction's values are those of the site where its path was followed, and its product may lie lower at another. A table of the fastest reaction's rates takes each method's own fastest at each temperature. But on a layer each reaction's way in from the gas was followed too, and gives the top where it's the harder step. A layer's loss counts from the intact layer, with any co-reactant apart. It's that of one of the better-held molecules, so a weaker one may go sooner, and the last ones later. A method that has no value for it is given r²SCAN+rVV10's in the fates. Those and the uptakes are a freshly dosed layer's, before any co-reactant. A star marks what is bound to the surface, and ·H a molecule or ligand that has taken up a hydrogen.", "rates": {"about": "Rates are by transition-state theory, from each named method's energies on r²SCAN+rVV10's structures, with a value for each temperature. The spread is the range of the methods' logarithms. rev-vdW-DF2 and optB88-vdW are close kin, so their agreement shows little. Gases are ideal, with their translation, rigid rotation, symmetry number and spin. Calculated vibrations are r²SCAN+rVV10's harmonic ones, of the whole molecule and of the surface's light atoms that it engages. A small imaginary one counts as real, and any under 50 cm⁻¹ is raised to that. Vibrations from the clean face are r²SCAN+rVV10's harmonic ones for the same sort of state without the inhibitor, so they leave out any entropy that crowding takes. Estimated vibrations come from a rule of ours, which turns a gas's rigid motions into soft vibrations and is fitted to calculated ones, so their prefactors are only typical ones. On 919 calculated states, most of them outside that fit, it misses the free energy's thermal part by 12% on average (about 13-fold in a rate at 280 °C), and by far more with bulky ligands, so it's shifted to match a like calculated state where there is one. Every site is taken to cover 0.2 nm², to match the calculated one, to ignore its neighbours and to trap each molecule that strikes it while it's empty. Desorption follows from that by detailed balance. “At once” marks a constant over kT/h, about 10¹³ s⁻¹, where this theory fails and no spread is given. A reaction's rate is how fast an unreacted site is converted for good, if that were its only reaction. A product can fall back until its by-product leaves, or until a further step uses it up, which is assumed to take a second. Only the time that a site spends unreacted is counted, so a rate can exceed that step's. A layer's group that leaves as a molecule counts as lost only once it's in the gas. An H atom that splits off an arriving molecule on a metal is assumed not to return. The rate includes the wait for a molecule, so it can't exceed the collisions, and methods that all reach that limit may still differ on the barrier. Tunnelling, other conformers and a weakly bound molecule's free gliding are left out, so the spread isn't the whole error. These are single steps on an ideal face, and not rates of growth.", "celsius": [150, 250, 350], "pressures_Pa": {"precursor": 10, "inhibitor": 100, "co-reactant": 100}}, "surfaces": {"TiSi₂(001)": {"is": "bare C54-TiSi₂(001)", "note": "This four-layer slab takes a slight (2×1) distortion, which is calculated and not a measured one.", "work_function_eV": {"r²SCAN+rVV10": 3.84}}, "SiO₂": {"is": "amorphous SiO₂ with 4.1 OH per nm²", "note": "This is one patch of 1.5 nm² of one glass, whose sites differ from each other and from other patches'. It has strained small rings, and hollows about 5 Å deep.", "slab's_band_edges_from_the_vacuum_eV": {"r²SCAN+rVV10": {"highest_filled": -8.15, "lowest_empty": -1.93}, "HSE06-D3(BJ)": {"highest_filled": -9.09, "lowest_empty": -1.75}}}}, "precursor_on_the_clean_surfaces": {"TiSi₂(001)": {"cell": "1.57 nm², 96 atoms before the gas, 3×3 k-points and 510 eV", "whole_molecule": {"shortest_distances_Å": {"its Hf to the face's Si": 2.61, "its Cl to the face's Ti": 2.43}, "its_most_stretched_bond": "Hf–Cl, by 18%", "bader_charge_of_the_bound_molecule_e": -0.84, "binding_energy_eV": {"r²SCAN+rVV10": -3.52, "rev-vdW-DF2": -3.29, "optB88-vdW": -3.3, "spread": "0.23 eV (7%)"}, "vibrations": "calculated", "desorption": {"log10_prefactor_per_second_at_250_C": 18.0, "log10_rate_constant_per_second": {"r²SCAN+rVV10": [-22.5, -14.7, -9.5], "rev-vdW-DF2": [-19.8, -12.6, -7.7], "optB88-vdW": [-19.9, -12.6, -7.7], "spread": [2.7, 2.1, 1.8]}}}, "fastest_reaction_by_r²SCAN+rVV10_at_250_C": {"equation": "HfCl₄ → HfCl₃* + Cl*", "doubts": ["Some of these results are doubtful; see the notes after them."], "sort": "scission of its Hf–Cl bond", "lengths_at_its_top_Å": {"Hf–Cl, parting": 4.05}, "bader_charge_of_the_gas's_atoms_at_its_end_e": -1.03, "reaction_energy_eV": {"r²SCAN+rVV10": -3.41, "rev-vdW-DF2": -3.22, "optB88-vdW": -3.22, "spread": "0.19 eV (6%)"}, "vibrations": "calculated and estimated", "log10_prefactor_per_second_at_250_C": 13.5, "notes_on_the_results": {"doubts": ["By r²SCAN+rVV10 at 250 °C its product mostly falls back, so its rate rests on the assumed further step, and would be higher if that is quicker, as when its parts move apart on the metal or one of them desorbs.", "Its product is only a shoulder just past the saddle, and no settled form of it was found.", "Its top has no imaginary vibration among the atoms that were moved, so it's very flat, or needs more of the face to move.", "Its saddle is very loose, or another motion's."]}}}, "SiO₂": {"cell": "1.45 nm², 101 atoms before the gas, 1×1 k-points and 540 eV", "whole_molecule": {"shortest_distances_Å": {"its Hf to the face's O": 2.32, "its Cl to the face's H": 2.36}, "its_most_stretched_bond": "Hf–Cl, by 6%", "bader_charge_of_the_bound_molecule_e": -0.04, "binding_energy_eV": {"r²SCAN+rVV10": -1.32, "rev-vdW-DF2": -1.03, "optB88-vdW": -1.28, "HSE06-D3(BJ)": -1.36, "ωB97M-V": -1.44, "spread": "0.41 eV (31%)"}, "vibrations": "calculated", "desorption": {"log10_prefactor_per_second_at_250_C": 17.4, "log10_rate_constant_per_second": {"r²SCAN+rVV10": [3.0, 5.7, 7.6], "rev-vdW-DF2": [6.4, 8.5, 9.9], "optB88-vdW": [3.5, 6.2, 8.0], "HSE06-D3(BJ)": [2.5, 5.4, 7.3], "ωB97M-V": [1.6, 4.6, 6.7], "spread": [4.8, 3.9, 3.2]}}}, "fastest_reaction_by_r²SCAN+rVV10_at_250_C": {"equation": "O–H* + HfCl₄ → O–HfCl₃* + HCl", "sort": "exchange of its Cl with the face's O–H", "lengths_at_its_top_Å": {"O–H, parting": 1.39, "H–Cl, forming": 1.43, "Hf–O, forming": 2.1}, "reaction_energy_with_the_by_product_in_the_gas_eV": {"r²SCAN+rVV10": -0.56, "rev-vdW-DF2": -0.43, "optB88-vdW": -0.59, "HSE06-D3(BJ)": -0.66, "ωB97M-V": -0.67, "spread": "0.24 eV (43%)"}, "desorption_barrier_of_the_by_product_eV": {"r²SCAN+rVV10": 0.5, "rev-vdW-DF2": 0.4, "optB88-vdW": 0.49, "HSE06-D3(BJ)": 0.43, "ωB97M-V": 0.49, "spread": "0.10 eV (20%)"}, "vibrations": "calculated", "log10_prefactor_per_second_at_250_C": 12.5}}}, "inhibitor_on_the_clean_surfaces": {"TiSi₂(001)": {"cell": "1.57 nm², 96 atoms before the gas, 3×3 k-points and 510 eV", "doubts": ["Some of these results are doubtful; see the notes after them."], "whole_molecule": {"shortest_distances_Å": {"its C to the face's Si": 1.88, "its C to the face's Ti": 2.17}, "its_most_stretched_bond": "C–C, by 22%", "bader_charge_of_the_bound_molecule_e": -2.09, "binding_energy_eV": {"r²SCAN+rVV10": -3.01, "rev-vdW-DF2": -2.8, "optB88-vdW": -2.72, "spread": "0.29 eV (10%)"}, "vibrations": "calculated", "desorption": {"log10_prefactor_per_second_at_250_C": 20.0, "log10_rate_constant_per_second": {"r²SCAN+rVV10": [-15.8, -8.9, -4.3], "rev-vdW-DF2": [-13.4, -7.0, -2.7], "optB88-vdW": [-12.3, -6.1, -2.0], "spread": [3.5, 2.8, 2.3]}}}, "fastest_reaction_by_r²SCAN+rVV10_at_250_C": {"equation": "hexyne → C₆H₉* + H*, by C–H scission", "doubts": ["Some of these results are doubtful; see the notes after them."], "sort": "scission of one of its C–H bonds", "lengths_at_its_top_Å": {"C–H, parting": 1.76}, "bader_charge_of_the_gas's_atoms_at_its_end_e": -2.68, "reaction_energy_eV": {"r²SCAN+rVV10": -2.68, "rev-vdW-DF2": -2.51, "optB88-vdW": -2.45, "spread": "0.23 eV (9%)"}, "vibrations": "calculated", "log10_prefactor_per_second_at_250_C": 13.0, "notes_on_the_results": {"doubts": ["By r²SCAN+rVV10 at 250 °C its H could return within a second, so its rate holds only if that H is carried off."]}}, "notes_on_the_results": {"doubts": ["The bound molecule has a bond far longer than in the gas (C–C, by 22%), so it's only loosely called whole."]}}}, "inhibitor_layers": {"TiSi₂(001)": {"form": "a layer of C₆H₉ and H from hexyne, held by C–Si and C–Ti bonds (hexyne → C₆H₉* + H*)", "molecules_in_the_cell": 4, "molecules_per_nm2": 2.6, "height_Å": 4.3, "bonds_to_the_face": {"C–Ti": {"for_each_molecule": 3.8, "mean_Å": 2.41}, "C–Si": {"for_each_molecule": 2.5, "mean_Å": 1.98}}, "share_of_the_face_hidden_from_above": 0.89, "widest_opening_from_above_Å": 1.8, "widest_opening_with_one_missing_Å": 4.8, "energy_of_adding_the_first_eV": {"r²SCAN+rVV10": -2.65, "rev-vdW-DF2": -2.52, "optB88-vdW": -2.46, "spread": "0.19 eV (7%)"}, "loss_by_H₂O": {"equation": "C₆H₉* + H₂O → hexyne + OH* (one of its paths)", "reaction_energy_with_the_by_product_in_the_gas_eV": {"r²SCAN+rVV10": 0.67, "rev-vdW-DF2": 0.64, "optB88-vdW": 0.62, "spread": "0.05 eV (7%)"}, "vibrations": "calculated"}}, "SiO₂": {"form": "a layer of C₆H₁₁ from hexyne, held by C–O bonds, in place of some of the face's H (hexyne + H* → C₆H₁₁*)", "doubts": ["Some of these results are doubtful; see the notes after them."], "molecules_in_the_cell": 5, "molecules_per_nm2": 3.4, "height_Å": 4.4, "bonds_to_the_face": {"C–O": {"for_each_molecule": 1.0, "mean_Å": 1.39}}, "share_of_the_face_hidden_from_above": 0.94, "widest_opening_from_above_Å": 1.2, "widest_opening_with_one_missing_Å": 4.1, "face's_protons_left_in_the_cell": {"O–H": 1}, "energy_of_adding_the_first_eV": {"r²SCAN+rVV10": -1.68, "rev-vdW-DF2": -1.61, "optB88-vdW": -1.79, "HSE06-D3(BJ)": -1.78, "ωB97M-V": -1.64, "spread": "0.18 eV (11%)"}, "notes_on_the_results": {"doubts": ["By r²SCAN+rVV10 this form wouldn't be taken up in 100 s at 100 Pa and then stay for a second, between 100 and 300 °C, so the layer may not form.", "The layer with a hole lies 0.3 eV above the best packing of as many molecules, and one of its face's atoms is 1.6 Å from its place on the clean face. So the hole may be more reactive than a site that was never filled."]}}}, "precursor_on_a_full_layer": {"TiSi₂(001)": {"cell": "1.57 nm², with 160 atoms in the slab and its layer, 2×2 k-points and a cutoff of 510 eV", "not_searched": ["No attack on the inhibitor was searched, since none of the usual sorts suits it and this precursor."], "whole_molecule": {"shortest_distances_Å": {"its Hf to an inhibitor's H": 3.09}, "height_of_its_Hf_above_the_undisturbed_layer's_highest_heavy_atom_Å": 2.4, "bader_charge_of_the_bound_molecule_e": -0.01, "binding_energy_eV": {"r²SCAN+rVV10": -0.45, "rev-vdW-DF2": -0.37, "optB88-vdW": -0.55, "spread": "0.18 eV (40%)"}, "vibrations": "estimated", "desorption": {"log10_rate_constant_per_second": {"r²SCAN+rVV10": [12.4, "at once", "at once"], "rev-vdW-DF2": ["at once", "at once", "at once"], "optB88-vdW": [11.2, 12.3, 12.9]}}}, "fastest_reaction_by_r²SCAN+rVV10_at_250_C": {"equation": "HfCl₄ → HfCl₃* + Cl*", "doubts": ["Some of these results are doubtful; see the notes after them."], "sort": "scission of its Hf–Cl bond", "lengths_at_its_top_Å": {"Hf–Cl, parting": 3.29}, "reaction_energy_eV": {"r²SCAN+rVV10": 0.61, "rev-vdW-DF2": 0.71, "optB88-vdW": 0.66, "spread": "0.10 eV (16%)"}, "vibrations": "from the clean face and estimated", "log10_prefactor_per_second_at_250_C": 11.9, "notes_on_the_results": {"doubts": ["By r²SCAN+rVV10 at 250 °C its product mostly falls back, so its rate rests on the assumed further step, and would be higher if that is quicker.", "Its saddle wasn't followed down to the reactants and the products.", "Other bonds changed too, or an inhibitor was pushed up, and the energies include that."]}}}, "SiO₂": "It wasn't calculated, since this layer isn't shown to stay at any of these temperatures, by any of the methods."}, "precursor_on_a_layer_with_one_molecule_missing": {"TiSi₂(001)": {"cell": "1.57 nm², with 144 atoms in the slab and its layer, 2×2 k-points and a cutoff of 510 eV", "not_searched": ["No further reaction was searched, since in the learned potential the precursor reacts freely with the face itself."], "whole_molecule": {"shortest_distances_Å": {"its Cl to the face's Ti": 2.42, "its Hf to the face's Si": 2.73}, "height_of_its_Hf_above_the_undisturbed_layer's_highest_heavy_atom_Å": -1.2, "bader_charge_of_the_bound_molecule_e": -0.62, "binding_energy_eV": {"r²SCAN+rVV10": -3.29, "rev-vdW-DF2": -3.07, "optB88-vdW": -3.13, "spread": "0.22 eV (7%)"}, "vibrations": "estimated", "desorption": {"log10_prefactor_per_second_at_250_C": 17.6, "log10_rate_constant_per_second": {"r²SCAN+rVV10": [-20.8, -13.4, -8.4], "rev-vdW-DF2": [-18.1, -11.2, -6.6], "optB88-vdW": [-18.8, -11.9, -7.1], "spread": [2.7, 2.2, 1.8]}}}}, "SiO₂": "It wasn't calculated, since this layer isn't shown to stay at any of these temperatures, by any of the methods."}, "comparison": {"about": "These are calculated steps on ideal slabs, and no forecast of whether or where a film grows, even where the methods agree. A rule that we built on such steps called 22 of 50 published cases of selective deposition rightly (44%), where always saying “no selectivity” gets 25. What follows comes from the same states as the rates above. The precursor's uptake is how often an empty site gains it for at least a second. Where the bound molecule stays that long, every collision is assumed to count, less any that a calculated saddle before that state turns back. Otherwise it's the collisions times the chance of its likeliest reaction that leaves its central atom there. It has a range where a product can fall back or carry that atom off, or where the whole molecule, if it ignored its neighbours, would fill most sites but leaves within a second, as the further step that uses that state up takes a second or no time. Where r²SCAN+rVV10 has a by-product leave within that second, its calculated exit is the further step, and gives no range. By our own criterion the inhibitor stays where a lone molecule takes the layer's form within 100 s at 100 Pa, and then can't return to the gas within a second. A form that loses an H to a metal, or an acidic one to a bare metallic nitride's N or a metal's adsorbed O (whose hop to the metal is assumed), stays instead unless it's over 0.2 eV uphill in free energy, with that H adsorbed or gone as H₂ at 0.1 Pa, and always where we lack the H's energy. The layer is then taken to be complete, unless heat removes one of its molecules, or takes one over the top of a scission on a metal (other than a β hydrogen's), within a second, which may only thin it, and the precursor then has no rate. Nor has it where a form that wouldn't last crosses such a top, or loses one of two fragments other than H, sooner than it returns to the gas. Otherwise, where no form stays the surface is taken to be clean, though a few molecules may still break there, and where only another form does, whose layer wasn't calculated, the precursor has no rate. A layer is full by our own cut-off on what a further molecule gains, and a missing molecule's site is as it was before the inhibitor came. Further bonds, cross-links and reactions of a molecule's leftover ligands are left out, and only a few sorts of loss were searched. A form that has given off a by-product is assumed not to return, though on a hydroxylated oxide it might, by taking a neighbouring OH's proton.", "the_inhibitor's_fate": {"TiSi₂(001)": {"note": "These leave out its decomposition, which has no calculated rate.", "r²SCAN+rVV10": ["stays unless it decomposes", "stays unless it decomposes", "stays unless it decomposes"], "rev-vdW-DF2": ["stays unless it decomposes", "stays unless it decomposes", "stays unless it decomposes"], "optB88-vdW": ["stays unless it decomposes", "stays unless it decomposes", "stays unless it decomposes"]}, "SiO₂": {"r²SCAN+rVV10": ["reacts too slowly to stay", "reacts too slowly to stay", "reacts too slowly to stay"], "rev-vdW-DF2": ["reacts too slowly to stay", "reacts too slowly to stay", "reacts too slowly to stay"], "optB88-vdW": ["reacts too slowly to stay", "reacts too slowly to stay", "reacts too slowly to stay"], "HSE06-D3(BJ)": ["reacts too slowly to stay", "reacts too slowly to stay", "reacts too slowly to stay"], "ωB97M-V": ["reacts too slowly to stay", "reacts too slowly to stay", "reacts too slowly to stay"]}}, "log10_of_the_precursor's_uptake_on_TiSi₂(001)_over_that_on_SiO₂": {"without the inhibitor": {"r²SCAN+rVV10": [0.0, 0.0, 0.0], "rev-vdW-DF2": [0.1, 0.4, 1.0], "optB88-vdW": [0.0, 0.0, 0.1], "spread": [0.1, 0.4, 1.0]}}, "at_250_C": {"the inhibitor": "By r²SCAN+rVV10, on TiSi₂(001) the inhibitor stays unless it decomposes, and on SiO₂ it reacts too slowly to stay. On TiSi₂(001) H₂O removes a better-held molecule of the layer in about 10^1 s (C₆H₉* + H₂O → hexyne + OH* (one of its paths), +0.7 eV). What that leaves can differ from the calculated gap. On TiSi₂(001) no rate is given for the layer's loss by heat.", "without the inhibitor": "By r²SCAN+rVV10, on TiSi₂(001) the precursor binds by 3.5 eV and stays, and is assumed to be taken up at every collision, which is an upper limit, as any barrier on its way in is left out. On SiO₂ the precursor is taken up by reacting (O–H* + HfCl₄ → O–HfCl₃* + HCl), at about 10^4 s⁻¹. Its calculated uptake is within tenfold on the two by all 3 methods. It's over 1 s⁻¹ on both by all 3 methods."}}, "run_times": {"about": "Measured hours of all the calculations that this pair draws on, most of which other records share. A card is a GPU.", "programs": ["dft", "dft", "PET-MAD-S 1.6.0", "simple-dftd3 1.7"], "r²SCAN+rVV10": {"core_hours": 950.13}, "rev-vdW-DF2": {"core_hours": 114.39}, "optB88-vdW": {"core_hours": 126.17}, "HSE06-D3(BJ)": {"core_hours": 0.28, "card_hours": 0.11}, "ωB97M-V": {"core_hours": 0.9, "card_hours": 0.21}, "searches, and other runs": {"core_hours": 356.46, "card_hours": 0.17}}}